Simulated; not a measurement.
{"formula": "CrPd5Pt2", "space_group": "Pbam", "property": "magnetic ground state among collinear orders", "method": {"name": "r²SCAN", "program": "dft", "known_error": "On metals of V to Ni other than oxides and halides in our tests, it told rightly whether a magnet has a net moment or is an antiferromagnet in 82 of 96, made strong magnets' net moments 14% too large on average, and gave moments to 13 of 22 that have no magnetic order. Its competing phases and elements may have used any of our builds. Put on one zero, their energies agreed within 0.13 meV per atom in nine of ten, but about one magnetic run in fifty ended in another state."}, "notes": ["The moments are spins alone, and a site's is that within a sphere whose radius is about 0.4 of its atom's shortest bond.", "A label such as Pd2 counts that element's sites, in the structure's order.", "The values with spin–orbit coupling rest on a further run, with no atom moved and the spins started along c. All the others leave it out.", "r²SCAN puts the magnetic metals Cr, Fe and Co too low in energy beside many of their compounds, so one that has been made can seem unstable, most of all where that element is among its competing phases.", "Plain r²SCAN's moments in the antiferromagnetic metals that we tested were about right where the measured ones are large, but 1 to 2 μB too high where those are about 2 μB or less. Plain r²SCAN also gives moments, small or large, to many metals that have no magnetic order."], "caution": "Some of these results are doubtful; see the notes after them.", "values": {"magnetic_order": "antiferromagnetic", "kind_of_order_is_decided_in_this_method": true, "net_moment_μB_per_formula_unit": 0.0, "site_moments_μB": {"Cr": [3.12, -3.12], "Pd2": [0.07, -0.07]}, "with_spin_orbit": {"sizes_of_spin_moments_μB": {"Cr": 3.14}}, "without_it_on_the_same_k_points": {"sizes_of_spin_moments_μB": {"Cr": 3.12}}, "list_of_orders": [{"order": "spins opposed in all of the Cr–Cr pairs at 3.91 Å, none at 5.52 Å and half at 6.16 Å", "energy_meV_per_magnetic_atom": -41}, {"order": "the ground state's order (spins opposed in all of the Cr–Cr pairs at 3.91 Å, none at 5.52 Å and none at 6.16 Å)", "energy_meV_per_magnetic_atom": -39}, {"order": "spins opposed in all of the Cr–Cr pairs at 3.91 Å, none at 5.52 Å and all at 6.16 Å", "energy_meV_per_magnetic_atom": -34}, {"order": "spins opposed in all of the Cr–Cr pairs at 3.91 Å, all at 5.52 Å and half at 6.16 Å", "energy_meV_per_magnetic_atom": -7.7}, {"order": "parallel spins", "energy_meV_per_magnetic_atom": 0}]}, "structure": {"cell": {"a": 5.511, "b": 11.001, "c": 3.916}, "sites": [["Cr", "2a", 0, 0, 0], ["Pd", "2c", 0, 0.5, 0], ["Pd", "4g", 0.0018, 0.2459, 0], ["Pd", "4h", 0.2498, 0.8747, 0.5], ["Pt", "4h", 0.2461, 0.121, 0.5]], "relaxed_in": "r²SCAN", "starting_structure": "a calculated one from the Alexandria database"}, "ground_state": {"method": "r²SCAN", "program": "dft", "energy_above_hull_meV_per_atom": 19}, "notes_on_the_results": {"notes": ["By their coarse meshes of k-points, the list's energies can be several meV off.", "Spins are opposed in all of the Cr–Cr pairs at 3.92 Å and in none at 5.51 Å. The spins form alternating (001) layers, 3.9 Å apart.", "This is the lowest state found from eight collinear starts. The list's distances and energies, per Cr, are from rougher runs with fewer k-points, on the structure relaxed from parallel spins. With the two compared states relaxed and with the full k-points, this state lies 51 meV per Cr below parallel spins. The order that is lowest in the list ends 1.6 meV per Cr above this one. The list leaves out further states, from +1.7 up."]}}